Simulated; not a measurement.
{"formula": "Rb2LiRhF6", "space_group": "R-3m", "property": "spin–orbit splittings at the band edges", "method": {"name": "r²SCAN with spin–orbit coupling", "program": "dft", "known_error": "In our tests on 11 semiconductors with no atom heavier than tellurium, r²SCAN's split-off energies were typically 5% under the measured ones (in Carrier and Wei, arXiv:cond-mat/0403409), while its gaps are usually too narrow, and its spin splittings have had only one test against measurement (Sakano et al., arXiv:1205.3005)."}, "notes": ["The bands, and so the gap, were made self-consistent with spin–orbit coupling, with no atom moved.", "The crystal has an inversion, which with time reversal keeps every level twofold, so no band's spins are split.", "Coordinates of k are in the reciprocal axes of the conventional cell.", "The remaining notes are on the crystal's structure and ground state.", "In our tests on compounds of Rh, Ir, Pd, Pt or Au with oxygen or a halogen, the gap in r²SCAN was typically 30 to 50% narrower than HSE06's, which may itself be too wide."], "caution": "Some of these results are doubtful; see the notes after them.", "values": {"r²SCAN_gap_without_the_coupling_eV": 2.6, "r²SCAN_gap_with_the_coupling_eV": 2.5, "valence_top_at": "zone-boundary point k = (0, 0.5, 1)", "conduction_bottom_at": "zone-boundary point k = (0.5, 0, 0.5)", "valence_spin_splitting_meV": 0, "valence_spin_splitting_coefficient_α_eV_Å": 0, "conduction_spin_splitting_meV": 0, "conduction_spin_splitting_coefficient_α_eV_Å": 0}, "structure": {"cell": {"a": 5.874, "c": 28.83}, "sites": [["Rb", "6c", 0, 0, 0.1273], ["Rb", "6c", 0, 0, 0.2856], ["Li", "6c", 0, 0, 0.4053], ["Rh", "3a", 0, 0, 0], ["Rh", "3b", 0, 0, 0.5], ["F", "18h", 0.1517, 0.8483, 0.457], ["F", "18h", 0.1618, 0.8382, 0.039]], "relaxed_in": "r²SCAN", "starting_structure": "a guess, made by putting other elements into another crystal's structure, and relaxing or resizing it with learned potentials"}, "ground_state": {"method": "r²SCAN", "program": "dft", "energy_above_hull_meV_per_atom": 0, "magnetic_order": "none"}, "notes_on_the_results": {"notes": ["Without the coupling, the valence edge at the zone-boundary point k = (0, 0.5, 1) has three levels within 94 meV. With it, the second pair of levels there lies 127 meV lower than the first, and the third 208 meV lower. The closest fit to one threefold level has a split-off energy of 153 meV, with the reverse of the coupling's sign in p orbitals. That doesn't count as a value, since without the coupling another level lies only 52 meV beyond them, and may be among those pairs.", "Without the coupling, the conduction edge isn't a threefold level that lies clear of the other bands, so it gets no split-off energy."]}, "run_times": {"this_property": ["r²SCAN+SOC single point with band energies (20 atoms, 32 k-points, with a search for the band edges over many further k-points): 14 s on 16 vCPUs (Intel Xeon)."]}}